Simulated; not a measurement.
{"formula": "MgSnF4", "space_group": "C2", "property": "electric field gradients and quadrupole couplings", "method": {"name": "r²SCAN+rVV10", "program": "dft", "known_error": "In our tests on 74 crystals, 83 quadrupole couplings of various elements lay typically 10% from the measured ones, and within 25% four times in five, though small ones can be far off."}, "notes": ["The gradients are for atoms at rest. Vzz is the tensor's principal value of largest size. A coupling is the size of eQVzz/h, for the isotope's tabulated quadrupole moment Q (Stone, IAEA, INDC(NDS)-0833, 2021). A site's number counts its element's sites in the structure's order.", "Spin–orbit coupling is left out, which can move the gradients at and beside Sn. In our tests it moved some heavy elements' by next to nothing, and Bi's in Bi₂Se₃ by over half.", "The remaining notes are on the crystal's structure and ground state.", "The gap of a halide in r²SCAN+rVV10 is typically 25 to 35% too narrow, by our tests."], "caution": "Some of these results are doubtful; see the notes after them.", "structure": {"cell": {"a": 13.095, "b": 5.43, "c": 4.891, "beta": 108.88}, "sites": [["Mg", "2a", 0, 0, 0], ["Mg", "2b", 0, 0.4643, 0.5], ["Sn", "4c", 0.2081, 0.8578, 0.7336], ["F", "4c", 0.0532, 0.7401, 0.7919], ["F", "4c", 0.0644, 0.2241, 0.795], ["F", "4c", 0.1385, 0.0166, 0.327], ["F", "4c", 0.1497, 0.538, 0.476]], "relaxed_in": "r²SCAN+rVV10", "starting_structure": "a calculated one from the Materials Project"}, "values": {"sites": {"Mg1": {"Vzz_1e21_V_per_m2": -0.92, "asymmetry": 0.67, "Vzz_axis": "at 40° to its shortest bond (to F)", "isotope": "25Mg", "quadrupole_coupling_size_MHz": 4.44, "highest_NQR_line_MHz": 1.24}, "Mg2": {"Vzz_1e21_V_per_m2": 1.47, "asymmetry": 0.23, "Vzz_axis": "at 81° to its shortest bond (to F)", "isotope": "25Mg", "quadrupole_coupling_size_MHz": 7.06, "highest_NQR_line_MHz": 2.1}, "Sn": {"Vzz_1e21_V_per_m2": -21.8, "asymmetry": 0.47}, "F1": {"Vzz_1e21_V_per_m2": -5.03, "asymmetry": 0.43}, "F2": {"Vzz_1e21_V_per_m2": -3.65, "asymmetry": 0.66}, "F3": {"Vzz_1e21_V_per_m2": 7.69, "asymmetry": 0.38}, "F4": {"Vzz_1e21_V_per_m2": 6.37, "asymmetry": 0.92}}}, "ground_state": {"method": "r²SCAN+rVV10", "program": "dft", "energy_above_hull_meV_per_atom": 45, "magnetic_order": "none"}, "notes_on_the_results": {"notes": ["Where the asymmetry is near 1, Vzz's sign and axis say little.", "The remaining notes are on the crystal's structure and ground state.", "Another structure of this formula, one from Alexandria in space group P-1, lies 23 meV per atom below the crystal."]}, "run_times": {"this_property": ["r²SCAN+rVV10 single point with electric field gradients (12 atoms, 243 k-points): 10 s on 16 vCPUs (AMD EPYC)."]}}